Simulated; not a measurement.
{"formula": "KNaTiBr6", "space_group": "P312", "property": "band gap", "method": {"name": "HSE06, without phonons or spin–orbit coupling, but for the values that name the coupling", "program": "dft", "known_error": "We have no test on such crystals, and in our tests on other compounds of early transition metals HSE06 was usually wider than the measured gap, mostly an edge of absorption, by 0.4 to 1.0 eV."}, "notes": ["HSE06's band edges were sought on its k-mesh, at points where the ground state's bands lie at or near their edges, and where its own levels pointed to a narrower gap. So a place that symmetry doesn't fix is usually taken from those bands, and is only rough.", "Coordinates of k are in the reciprocal axes of the conventional cell."], "structure": {"cell": {"a": 7.142, "c": 6.602}, "sites": [["K", "1a", 0, 0, 0], ["Na", "1d", "1/3", "2/3", 0.5], ["Ti", "1f", "2/3", "1/3", 0.5], ["Br", "6l", 0.3889, 0.0398, 0.7229]], "relaxed_in": "r²SCAN+rVV10", "starting_structure": "a calculated one from the Alexandria database"}, "values": {"band_gap_eV": 2.85, "gap_type": "indirect, but nearly direct", "valence_top_at": "near k = (0.25, 0, 0)", "conduction_bottom_at": "Γ", "least_direct_gap_eV": 2.88, "least_direct_gap_at": "near k = (0.17, 0, 0)", "band_gap_with_spin_orbit_eV": 2.76}, "ground_state": {"method": "r²SCAN+rVV10", "program": "dft", "energy_above_hull_meV_per_atom": 50, "band_gap_eV": 1.95, "magnetic_order": "none"}, "notes_on_the_results": {"notes": ["At their nearest, the two edges' k-points lie 0.25 Å⁻¹ apart.", "The gap with spin–orbit coupling is HSE06's, less the 0.09 eV that the coupling takes from the gap in r²SCAN on this structure."]}, "run_times": {"this_property": ["HSE06 single point with band energies (9 atoms, 4×4×4 k-mesh, bands at 6 k-points): 44 s on 16 vCPUs (Intel Xeon).", "r²SCAN single point, 2 runs (9 atoms): 12 s (4×4×4 k-mesh) and 18 s (150 k-points) on 4 vCPUs (Intel Xeon).", "r²SCAN single point with band energies, 2 runs (9 atoms, 4×4×4 k-mesh): 21 s (bands at 49 k-points) and 21 s (bands at 27 k-points) on 4 vCPUs (Intel Xeon).", "r²SCAN+SOC single point with band energies (9 atoms, 4×4×4 k-mesh, with a search for the band edges over many further k-points): 23 s on 16 vCPUs (Intel Xeon).", "Together these used 23 vCPU-minutes.", "Of these, the runs added for a study of the band edges with spin–orbit coupling (methods run: r²SCAN, r²SCAN+SOC) used 11 vCPU-minutes.", "A calculation may also rest on runs that weren't added for it."]}}